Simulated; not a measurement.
{"formula": "Rb4RhAsCl12", "space_group": "P4/mmm", "property": "relaxed structure and formation energy", "method": {"name": "r²SCAN+rVV10", "program": "dft"}, "notes": ["A learned potential took the relaxation's first steps, and DFT finished it. No distortion of lower symmetry was looked for, except any that an order of spins or orbitals brings, so the crystal may be unstable against one.", "The hull is built from a list of measured and predicted phases of these elements, in the same method. Most of those were relaxed by a learned potential and then loosely by DFT, which in a few left the potential's cell as it was.", "In our tests the cohesive energies of 22 transition metals missed by 0.4 eV per atom on average, and a compound carries its elements' errors in proportion.", "The states at the Fermi level are averaged over about 0.1 eV.", "A label such as Cl1 counts that element's sites, in the structure's order.", "The formation energy is relative to bcc Rb, fcc Rh, grey As and Cl₂ molecules.", "Our list of phases has no other structure of this formula, so none was compared.", "Without a U, r²SCAN+rVV10 can turn an insulating oxide or halide with moments into a metal.", "r²SCAN+rVV10 can give a metal moments that are too large, or that the real one lacks, and can choose the wrong order."], "caution": "Some of these results are doubtful; see the notes after them.", "values": {"formation_energy_eV_per_atom": -1.54, "energy_above_hull_meV_per_atom": 0, "cohesive_energy_eV_per_atom": 3.09, "band_gap_eV": 0.0, "states_at_fermi_level_per_eV_per_atom": 0.27, "unenhanced_sommerfeld_coefficient_mJ_per_K2_per_mol_of_atoms": 0.65, "density_g_per_cm3": 3.35, "volume_Å3_per_atom": 26.03, "magnetic_order": "ferromagnetic", "kind_of_order_is_decided_in_this_method": false, "net_moment_μB_per_formula_unit": 0.24, "dimensions_of_bonding": 3, "is_polar": false, "nearest_neighbours_Å": {"As–Cl": 2.31, "Rh–Cl": 2.34, "Rb–Cl": 3.36}, "neighbours": {"Rb": "12 Cl at 3.36 to 3.58 Å [RbCl₁₂ cuboctahedron]", "Rh": "6 Cl (4 at 2.34 and 2 at 2.35 Å) [RhCl₆ octahedron]", "As": "6 Cl at 2.31 Å [AsCl₆ octahedron]", "Cl1 and Cl3": "1 Rh at 2.34 to 2.35 Å and 4 Rb at 3.36 to 3.45 Å", "Cl2 and Cl4": "1 As at 2.31 Å and 4 Rb at 3.46 to 3.58 Å"}, "lowest_mixture_of_other_formulas": [{"formula": "Rb2AsCl6", "space_group": "Fm-3m", "share_of_atoms": 0.5, "formation_energy_eV_per_atom": -1.52, "structure_is_by_analogy": true}, {"formula": "Rb2RhCl6", "space_group": "Fm-3m", "share_of_atoms": 0.5, "formation_energy_eV_per_atom": -1.533, "structure_is_from": "Alexandria"}], "energy_above_that_mixture_meV_per_atom": -13}, "structure": {"cell": {"a": 6.9, "c": 9.841}, "sites": [["Rb", "4i", 0, 0.5, 0.2348], ["Rh", "1a", 0, 0, 0], ["As", "1d", 0.5, 0.5, 0.5], ["Cl", "2g", 0, 0, 0.2393], ["Cl", "2h", 0.5, 0.5, 0.2656], ["Cl", "4j", 0.2399, 0.2399, 0], ["Cl", "4k", 0.2635, 0.2635, 0.5]], "relaxed_in": "r²SCAN+rVV10", "before_relaxation": {"source": "a guess, made by putting other elements into another crystal's structure, and relaxing or resizing it with learned potentials", "space_group": "P4/mmm", "cell": {"a": 6.985, "c": 10.066}, "sites": [["Rb", "4i", 0, 0.5, 0.2279], ["Rh", "1a", 0, 0, 0], ["As", "1d", 0.5, 0.5, 0.5], ["Cl", "2g", 0, 0, 0.2344], ["Cl", "2h", 0.5, 0.5, 0.2725], ["Cl", "4j", 0.2382, 0.2382, 0], ["Cl", "4k", 0.2685, 0.2685, 0.5]]}}, "notes_on_the_results": {"notes": ["The relaxed crystal is itself among the listed phases, one built by analogy with a form of Rb₄RhSbCl₁₂.", "The magnetic order is undecided, since the lowest states are too close to rank with confidence.", "Its Fermi level lies about 0.4 eV below a gap of about 1.6 eV, with 2 holes between them for every 18 atoms."], "on_the_method": {"known_error": "On compounds with a large volume per atom in our tests, it missed measured formation enthalpies by 0.06 eV per atom and volumes by 1.7% on average. Its competing phases and elements may have used any of our builds. Put on one zero, their energies agreed within 0.13 meV per atom in nine of ten, but about one magnetic run in fifty ended in another state."}}, "run_times": {"relaxation_and_ground_state": ["The learned potential PET-MAD, first guess at the structure, which DFT may not use (18 atoms): 17 s on 4 vCPUs (AMD EPYC).", "r²SCAN+rVV10 single point, 3 runs (18 atoms, 36 k-points): from 8 s (light settings) to 36 s (spin-polarised, light settings) on 4 vCPUs, summing to 77 s.", "r²SCAN+rVV10 single point, 14 runs (spin-polarised): from 8 s (18 atoms, 54 k-points, light settings) to 1.8 min (36 atoms, 256 k-points) on 16 vCPUs, summing to 8.0 min.", "r²SCAN+rVV10 relaxation, 2 runs (18 atoms, spin-polarised): 21 s (96 k-points, 6 steps) and 27 s (108 k-points, 5 steps) on 16 vCPUs (AMD EPYC).", "r²SCAN+rVV10 single point with band energies (18 atoms, 512 k-points, bands at 78 k-points, spin-polarised): 48 s on 16 vCPUs (AMD EPYC).", "Together these used 2.7 vCPU-hours."]}}